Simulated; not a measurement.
{"formula": "SrMg3Rh", "space_group": "P2_1/m", "property": "optical response and colour of a metal", "method": {"name": "r²SCAN", "program": "dft", "known_error": "In our tests on 21 metals, its reflectance near 633 nm missed the measured one by 4 percentage points in the median, but by 19 to 28 in copper, TiN and AuAl₂, and in an earlier test by 38 in VN."}, "notes": ["The spectrum is that of independent particles, without local fields or spin–orbit coupling. The free electrons' damping isn't calculated, but taken as 0.1 eV. The transitions between bands are smeared by 0.1 eV, and their lifetimes, which would smooth peaks and dips, are left out.", "A reflectance is a flat surface's at normal incidence, and the colour is that of its mirror reflection in daylight. They and ε are means over polarisations. The film is free-standing and has that mean ε, and the sunlight is AM1.5G. The sphere is far smaller than the wavelength, and a value for a range is a mean over photon energy.", "The lowest plasmon is taken as the first energy at which ε₁ rises through zero with an ε₂ under 2, or under 5 if that zero is sharp. The strongest peak of energy loss can lie far higher. Over 8 eV ε₁ often grazes zero, so the plasmon can be many eV wide, and another zero could have counted. Its energy hasn't been tested against measurement."], "structure": {"cell": {"a": 5.864, "b": 6.247, "c": 7.263, "beta": 113.15}, "sites": [["Sr", "2e", 0.0649, 0.25, 0.3774], ["Mg", "2e", 0.0329, 0.25, 0.8645], ["Mg", "4f", 0.4669, 0.5043, 0.2101], ["Rh", "2e", 0.636, 0.25, 0.5335]], "relaxed_in": "r²SCAN", "starting_structure": "a calculated one from the Alexandria database"}, "values": {"unscreened_plasma_energy_of_free_electrons_eV": 3.99, "least_unscreened_plasma_energy_over_polarisations_eV": 3.57, "polarisation_of_plasmon_and_onset": "in the direction in which the crystal conducts best", "lowest_plasmon_eV": 8.59, "interband_onset_eV": null, "reflectance_percent": {"450 nm": 60, "550 nm": 61, "633 nm": 67, "650 nm": 68}, "permittivity_at_633_nm": {"ε1": -9.6, "ε2": 10}, "interband_ε2": {"0.5 eV": 76, "0.75 eV": 51, "1 eV": 35, "1.25 eV": 26, "1.5 eV": 17, "2 eV": 10, "3 eV": 7.2, "5 eV": 2.3}, "plasmonic_quality_−ε1/ε2_at_633_nm": 0.92, "colour_CIELAB": {"L*": 83, "a*": 2, "b*": 2, "C*": 3}, "sunlight_absorbed_by_an_opaque_piece_percent": 31, "daylight_through_a_10_nm_film_percent": 37, "width_of_hyperbolic_range_eV": 0.0, "absorption_of_a_small_sphere_in_water_um2_per_um3": {"400 to 700 nm": 25, "700 to 1350 nm": 4.7}, "mean_interband_ε2_from_800_to_2500_nm": 38}, "ground_state": {"method": "r²SCAN", "program": "dft", "energy_above_hull_meV_per_atom": 84, "magnetic_order": "none"}, "notes_on_the_results": {"notes": ["The free electrons' plasma energy is 3.99 eV (4.5 nearly perpendicular to the ab plane, 3.8 along b and 3.6 at 9° from a). The plasmon is given for light polarised in the direction in which the crystal conducts best. With the transitions between bands, the lowest plasmon lies at 8.59 eV, where that polarisation's ε₁ rises through zero and ε₂, with the free electrons' part, is 0.88.", "For light polarised in the direction in which the crystal conducts best, the ε₂ of the transitions between bands is already over 1 at 0.3 eV, the lowest energy that is looked at, so no onset is given. A clear window, in which it stays under 1 just above the plasmon, is looked for only where the plasmon lies under 5 eV.", "At 633 nm, by axis, ε is −15 + 8.1i nearly perpendicular to the ab plane, −7.5 + 12i along b and −6.4 + 11i at 3° from a. Depending on the polarisation, the reflectance runs from 59 to 79%, a contrast of 20 points.", "Between 0.5 and 5 eV, a small sphere of it in water absorbs with its most prominent peak at 4.96 eV, where its cross-section for each volume is 169 μm² per μm³ and ε is −2.1 + 2.2i for the polarisation that absorbs most. The sphere's plasmon needs ε₁ near −3.5 and a small ε₂.", "From 7.72 eV to 8 eV, the highest that is looked at, ε₁ is negative for one polarisation and positive for another. But to count as hyperbolic it has to be larger in size than ε₂ in both, and no such range is 0.05 eV wide. Within that stretch it comes nearest at 7.80 eV, where ε is −0.56 + 1.2i nearly perpendicular to the bc plane and 0.03 + 1.3i along b."]}, "run_times": {"this_property": ["r²SCAN single point with independent-particle optics (10 atoms, 252 k-points, 126-point k-mesh for the optics, 147 bands, k·p interpolation between the k-points): 47 s on 16 vCPUs (Intel Xeon)."]}}